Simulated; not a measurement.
{"formula": "In3GaP4", "space_group": "P-43m", "property": "point defect", "of": {"defect": "Mg on In's site"}, "method": {"name": "HSE06 supercell at one k-point, with the atoms held where r²SCAN left them after a search in PBEsol, and corrected for its size", "program": "VASP 6.6.1, with our DFT code for the band gap and the permittivities, and pydefect 0.10.1 for the correction", "known_error": "Only two deep acceptors' levels were checked, which were 0.06 and 0.13 eV deeper than measured."}, "notes": ["Charges from +1 to −1 were calculated, in a supercell of 48 atoms whose images lie 10.0 Å apart. There, at one mean-value k-point, away from Γ, VASP relaxed eight defect structures with PBEsol, and then, with r²SCAN, the best at each charge that the defect held. A relaxation stops, often at its first step in the second functional, once it is predicted to gain under 4 meV more in the first or 8 meV in the second, and that gain is counted. One that runs out of steps may have up to 50 meV left. The size correction (after Kumagai and Oba) uses a static permittivity of 12.5.", "Only the nearest neighbours are listed, so longer bonds may be left out.", "A shallow level's depth isn't the hybrid's own, since the model takes its mass and permittivity from the study in r²SCAN.", "The remaining notes are on the crystal's structure and ground state.", "The gap in r²SCAN is typically 20 to 30% too narrow, by our tests."], "caution": "Some of these results are doubtful; see the notes after them.", "structure": {"cell": {"a": 5.792}, "sites": [["In", "3c", 0, 0.5, 0.5], ["Ga", "1a", 0, 0, 0], ["P", "4e", 0.2388, 0.2388, 0.2388]], "relaxed_in": "r²SCAN", "starting_structure": "a calculated one from the Alexandria database"}, "values": {"host_band_gap_eV": 1.57, "stable_charges": [0, -1], "transition_levels": [{"charges": "0/-1", "above_valence_band_eV": 0.05, "below_conduction_band_eV": 1.52, "kind": "shallow acceptor"}]}, "ground_state": {"method": "r²SCAN", "program": "our DFT code", "energy_above_hull_meV_per_atom": 19, "magnetic_order": "none"}, "notes_on_the_results": {"notes": ["VASP then ran HSE06 on two of the defect's structures and on the perfect cell, with the atoms held. Those are the states that were stable in r²SCAN or might become so, and the hybrid hasn't tested any other charge. The valence-band top is the perfect cell's highest level, moved by r²SCAN's step from its k-point to the true top, and the gap of 1.6 eV is HSE06's by our DFT code.", "As the Fermi level rises through the gap, the defect's charge goes from 0 to −1. (0/−1) is shallow: no deeper state of its hole was found, and a hydrogen-like model with a calculated band mass of 0.59 free-electron masses binds it by roughly 0.051 eV. No positive state was found to be stable in the gap.", "Counting from the valence-band top, the study from r²SCAN's energies, in the same gap, has (0/−1) shallow, about 0.051 eV from the valence-band top by a hydrogen-like model.", "At a charge of −1, it has 4 P at 2.49 Å, where In had 4 P at 2.55 Å.", "In HSE06 some of the charge is in a band at a charge of 0, so that state is left out.", "These further numbers aren't settled. A state at a charge of 0 isn't counted, since some of the charge is in a band. If it is counted, then by HSE06's own states, at 0 and −1, (0/−1) lies 0.20 eV inside the valence band. The energy of so spread a hole depends on the cell. At its one k-point, the perfect crystal's highest filled level lies 0.55 eV below the valence-band top, and the hole gains up to 0.11 eV by exchange with itself."]}, "run_times": {"this_property": ["Our DFT code, r²SCAN single point (8 atoms, 54 k-points): 4 s on 4 vCPUs (Intel Xeon 6975P-C).", "Our DFT code, HSE06 single point with band energies (8 atoms, 5×5×5 k-mesh, bands at 2 k-points): 37 s on 16 vCPUs (AMD EPYC).", "Our DFT code, r²SCAN single point with band energies (8 atoms, 5×5×5 k-mesh, bands at 4 k-points): 7 s on 4 vCPUs (AMD EPYC).", "Our DFT code, r²SCAN DFPT Γ-point phonons, permittivity and Born charges with their ground state (8 atoms, 108 k-points, 500-point k-mesh for the density and further k-points of its own for the field's response): 28 s on 16 vCPUs (AMD EPYC).", "pydefect, finite-size charge corrections, 8 runs: 2 to 3 s each on 4 vCPUs (AMD EPYC), summing to 18 s.", "Its runs, timed or not, include those on the perfect crystal, and the semilocal search for the defect's structures."]}}